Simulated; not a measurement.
{"formula": "La5Cu2Sn", "space_group": "I4/mcm", "property": "plasma frequency and Fermi velocity", "method": {"name": "r²SCAN", "program": "The DFT code and BoltzTraP2 26.3.1", "known_error": "In our tests on 28 metals, its plasma frequencies missed the measured ones by 13% in the median and were mostly too high, most of all in the magnets Fe and FeSn, at 1.7 and 2.6 times the measured."}, "notes": ["BoltzTraP2 interpolated the bands from 834 irreducible k-points. The sums over the Fermi surface are at 300 K, without spin–orbit coupling. The plasma frequency is Drude's, unscreened. All electrons are taken to have one mean free path λ, which isn't calculated. Correlations that make electrons heavier are left out.", "These are the figures of the magnetic order that is given, and can change much with that order."], "caution": "The crystal's structure or ground state is in some doubt; see the notes after the results.", "structure": {"cell": {"a": 8.35, "c": 13.579}, "sites": [["La", "4c", 0, 0, 0], ["La", "16l", 0.1577, 0.6577, 0.1424], ["Cu", "8h", 0.3748, 0.8748, 0], ["Sn", "4a", 0, 0, 0.25]], "relaxed_in": "r²SCAN", "starting_structure": "a calculated one from the Alexandria database"}, "values": {"plasma_frequency_eV": 2.01, "rms_fermi_velocity_1e5_m_per_s": 2.18, "resistivity_times_mean_free_path_1e-16_ohm_m2": 29.1, "lowest_plasma_frequency_eV": 1.98, "highest_plasma_frequency_eV": 2.02, "resistivity_times_mean_free_path_along_best_axis_1e-16_ohm_m2": 28.5, "resistivity_times_mean_free_path_along_worst_axis_1e-16_ohm_m2": 29.3, "spin_polarisation_of_current_percent": 6}, "ground_state": {"method": "r²SCAN", "program": "dft", "energy_above_hull_meV_per_atom": 22, "magnetic_order": "ferromagnetic"}, "notes_on_the_results": {"notes": ["The plasma frequency is 2.02 eV in the ab plane and 1.98 along c, with a root mean square of 2.01.", "The resistivity times λ is 29.3 × 10⁻¹⁶ Ω m² in the ab plane and 28.5 along c, with a harmonic mean of 29.1.", "The mean plasma frequency is 1.46 eV for the majority spin and 1.38 eV for the minority spin, which add in squares. In these sums the two spins have 0.49 and 0.47 states per eV and atom, with root-mean-square velocities of 2.22 and 2.14 × 10⁵ m/s. With one relaxation time, the current's spin polarisation is 6%, in favour of the majority spin.", "The remaining notes are on the crystal's structure and ground state.", "DFT often gives a metal weak moments that the real one lacks, so this one's may not be real."]}, "run_times": {"this_property": ["r²SCAN single point with band energies, 10 runs (16 atoms, 200 k-points, spin-polarised): from 70 s (bands at 126 k-points) to 8.3 min (bands at 417 k-points) on 16 vCPUs, summing to 32 min.", "BoltzTraP2, band interpolation and Boltzmann transport, 5 runs (16 atoms): from 4 s (24 bands, 27 irreducible k-points) to 12 s (26 bands, 834 irreducible k-points) on 4 vCPUs (Intel Xeon), summing to 29 s.", "Together these used 8.5 vCPU-hours."]}}